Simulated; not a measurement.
{"formula": "NOClF4", "space_group": "I4cm", "property": "relaxed structure and formation energy", "method": {"name": "r²SCAN+rVV10", "program": "dft", "known_error": "On crystals of molecules or chains in our tests, it missed measured formation enthalpies by 0.07 eV per atom and volumes by 3% on average; but in 131 F-rich crystals, r²SCAN+rVV10, mostly without a U, made every volume smaller than the measured one, by 6% on average. Its competing phases and elements may have used any of our builds. Put on one zero, their energies agreed within 0.13 meV per atom in nine of ten, but about one magnetic run in fifty ended in another state."}, "notes": ["A learned potential took the relaxation's first steps, and DFT finished it. No distortion of lower symmetry was looked for, except any that an order of spins or orbitals brings, so the crystal may be unstable against one.", "The hull is built from a list of measured and predicted phases of these elements, in the same method. Most of those were relaxed by a learned potential and then loosely by DFT, which in a few left the potential's cell as it was.", "The cohesive energy is relative to free atoms, and not to free molecules.", "A label such as F1 counts that element's sites, in the structure's order.", "Our list of phases has no other structure of this formula, so none was compared.", "In a crystal of molecules, the gap in r²SCAN+rVV10 was typically 35 to 45% narrower than by G₀W₀ in our tests."], "structure": {"cell": {"a": 6.019, "c": 10.552}, "sites": [["N", "4a", 0, 0, 0], ["Cl", "4b", 0.5, 0, 0.1707], ["O", "4a", 0, 0, 0.3979], ["F", "8c", 0.1444, 0.6444, 0.287], ["F", "8c", 0.1591, 0.6591, 0.0449]], "relaxed_in": "r²SCAN+rVV10", "before_relaxation": {"source": "a calculated one from the Materials Project", "space_group": "I4cm", "cell": {"a": 6.163, "c": 11.006}, "sites": [["N", "4a", 0, 0, 0], ["Cl", "4b", 0.5, 0, 0.1708], ["O", "4a", 0, 0, 0.3994], ["F", "8c", 0.1425, 0.6425, 0.2839], ["F", "8c", 0.1565, 0.6565, 0.049]]}}, "values": {"formation_energy_eV_per_atom": -0.672, "energy_above_hull_meV_per_atom": 0, "cohesive_energy_eV_per_atom": 2.46, "band_gap_eV": 2.38, "gap_is_direct": true, "least_direct_gap_eV": 2.38, "density_g_per_cm3": 2.46, "volume_Å3_per_atom": 13.65, "magnetic_order": "none", "dimensions_of_bonding": 0, "is_polar": true, "nearest_neighbours_Å": {"N–O": 1.08, "Cl–F": 1.74}, "neighbours": {"N": "1 O at 1.08 Å", "Cl": "4 F (2 at 1.74 and 2 at 1.90 Å)", "O": "1 N at 1.08 Å", "F1": "1 Cl at 1.74 Å", "F2": "1 Cl at 1.90 Å"}, "lowest_mixture_of_other_formulas": [{"formula": "ClF3", "space_group": "Pnma", "share_of_atoms": 0.571, "formation_energy_eV_per_atom": -0.734, "structure_is_from": "the Materials Project"}, {"formula": "NOF", "space_group": "P2_12_12_1", "share_of_atoms": 0.429, "formation_energy_eV_per_atom": -0.505, "structure_is_from": "the Materials Project"}], "energy_above_that_mixture_meV_per_atom": -36}, "notes_on_the_results": {"notes": ["The strongest bonds, judged by their lengths, form separate ClF₄ and NO groups, and the shortest contact between those is N–F at 2.31 Å.", "The formation energy is relative to N₂ molecules, Cl₂ molecules, O₂ molecules and F₂ molecules.", "No moments survive from a start with parallel spins.", "The band gap is direct, at the zone-boundary point k = (0.5, 0.5, 0). Here k is in the reciprocal axes of the conventional cell.", "The relaxed crystal is itself among the listed phases, one from the Materials Project, and the Materials Project or the COD lists a sample in its space group."]}, "run_times": {"relaxation_and_ground_state": ["r²SCAN+rVV10 single point (14 atoms, 75 k-points, spin-polarised): 11 s on 4 vCPUs (AMD EPYC).", "r²SCAN+rVV10 relaxation (14 atoms, 75 k-points, 9 steps): 20 s on 4 vCPUs (AMD EPYC).", "r²SCAN+rVV10 relaxation (14 atoms, 200 k-points, 2 steps): 7 s on 16 vCPUs (AMD EPYC).", "r²SCAN+rVV10 single point with band energies, 2 runs (14 atoms, 75 k-points): 8 s (bands at 8 k-points) and 15 s (bands at 35 k-points) on 4 vCPUs (AMD EPYC).", "Together these used 5.5 vCPU-minutes."]}}